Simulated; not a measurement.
{"molecule": "HfH2F2", "what": "The cross section and rate for the ionisation of difluorodihydridohafnium by electrons, with its polarisability, in the gas", "formula": "H2F2Hf", "about": "Each species is calculated as one molecule in vacuum, in its lowest form found. Molecules are chosen to fill series, and some have never been made.", "series": ["The ions of MH2F2, in the gas", "The ions of HfF2X2, in the gas", "The ions of HfH2X2, in the gas", "The ions of HfHₙF2, in the gas", "The ions of HfH₄₋ₙFₙ, in the gas", "The ions of HfH2Fₙ, in the gas"], "method": {"structure": "The lowest form found of the neutral, a singlet, from starts that the learned potential OrbMol-v2 proposed. It was relaxed in ωB97X-D3(BJ), in PySCF.", "cross_section": "The binary-encounter-Bethe (BEB) model of Kim and Rudd (Phys. Rev. A 50, 3954), a formula with no fitted constant, on the binding and kinetic energies of Hartree–Fock orbitals from PySCF 2.15.1. Those are in def2-TZVP. The level with the largest share (100%) of the orbital that ωB97X-D3(BJ)'s ion lacks is moved to ωB97M-V's vertical ionisation energy, as is any that lies above that, and the others keep Hartree–Fock's energies, which are often too deep. The rates depend strongly on those levels, so they're rougher than the peak. It's the total over all the ions that a collision gives, but leaves out excitation followed by autoionisation. Orbitals of like energies are listed together. Atoms beyond Ne have that basis uncontracted, and SBKJC core potentials, after Huo and Kim (Chem. Phys. Lett. 319, 576). Ionisation from those cores is left out.", "on_G₀W₀'s_levels": "The same sum, on ωB97X-D3(BJ)'s orbitals in that basis, with their binding energies from PySCF's G₀W₀ (density-fitted, by analytic continuation), and with no level moved. Each estimates a band of the photoelectron spectrum, without spin–orbit coupling, though beyond about 20 eV a real band often breaks up into satellites. Levels that DFT puts deeper than 40 eV only keep DFT's energies, and are marked so. A level's make-up is Löwdin's, in the free atoms' orbitals.", "dipole_and_polarisability": "ωB97M-V without its VV10 term, in PySCF, with all electrons in x2c-TZVPPall and diffuse functions. The polarisability is the electronic part alone, from the dipole in small static fields."}, "checks_against_measurements": ["On 1 measured peak cross section of a transition metal's compound, BEB on Hartree–Fock's levels is off by 0.30 Å² (2.0%), but that is too few to judge. BEB on G₀W₀'s levels is off by 9.7%.", "The rates, and the cross sections away from the peak, aren't checked.", "On 23 measured first photoelectron bands of transition metals' compounds (mostly closed shells), G₀W₀ is off by a mean of 0.25 eV (2.6%) and at most 0.7 eV, which passes the limit of 5% that was set beforehand. Their deeper levels aren't checked.", "On 16 measured polarisabilities (of hydrides, halides, three metallocenes and OsO4), ωB97M-V is off by a mean of 0.31 Å³ (3.6%), which passes the limit of 6% that was set beforehand, as do its trends. It had no case like this one, so this counts as unchecked."], "vertical_ionisation_energy_eV": {"ωB97M-V": 11.42, "PBE0-D3(BJ)": 11.16, "r²SCAN-D4": 11.03, "B2GP-PLYP-D3(BJ)": 11.3, "CCSD(T)": 11.41}, "Hartree–Fock_orbitals_[binding_eV,kinetic_eV,electrons]": [[12.1, 18.9, 2, "moved to the ionisation energy"], [12.9, 16.0, 2], [17.5, 81.6, 4], [17.9, 79.3, 4], [18.5, 81.4, 4], [41.5, 100.3, 4], [46.4, 43.6, 2], [47.6, 50.2, 4], [83.3, 33.2, 2], [715.3, 1013.4, 4]], "BEB_cross_section_Å²": {"12 eV": 0.0711, "15 eV": 0.657, "20 eV": 1.81, "30 eV": 3.85, "50 eV": 5.55, "70 eV": 6.16, "100 eV": 6.29, "200 eV": 5.42, "500 eV": 3.43, "1000 eV": 2.15}, "its_peak": {"eV": 92, "Å²": 6.3}, "BEB_rate_coefficient_for_Maxwellian_electrons_m³_per_s": {"kT = 2 eV": {"value": 8.5e-17, "with_the_methods'_highest_and_lowest_ionisation_energies": [8.5e-17, 1e-16]}, "kT = 3 eV": {"value": 8.5e-16, "with_the_methods'_highest_and_lowest_ionisation_energies": [8.5e-16, 9.6e-16]}, "kT = 5 eV": {"value": 6.5e-15, "with_the_methods'_highest_and_lowest_ionisation_energies": [6.5e-15, 7e-15]}, "kT = 10 eV": {"value": 3.8e-14, "with_the_methods'_highest_and_lowest_ionisation_energies": [3.8e-14, 3.9e-14]}}, "on_G₀W₀'s_levels": {"G₀W₀_levels_[binding_eV,kinetic_eV,electrons,make-up]": [[11.4, 20.0, 2, "67% H 1s, 26% Hf 5d"], [12.2, 16.9, 2, "60% H 1s, 22% Hf 6s"], [15.5, 82.8, 4, "96% F 2p"], [15.8, 79.5, 4, "90% F 2p"], [16.4, 81.6, 4, "88% F 2p"], [36.2, 106.5, 4, "86% F 2s"], [42.4, 44.1, 4, "96% Hf 5p", "DFT's"], [43.1, 45.5, 2, "89% Hf 5p", "DFT's"], [74.7, 33.6, 2, "98% Hf 5s", "DFT's"], [673.8, 1012.9, 4, "100% F 1s", "DFT's"]], "BEB_cross_section_Å²": {"12 eV": 0.0761, "15 eV": 0.756, "20 eV": 2.33, "30 eV": 4.57, "50 eV": 6.46, "70 eV": 7.1, "100 eV": 7.2, "200 eV": 6.15, "500 eV": 3.86, "1000 eV": 2.41}, "its_peak": {"eV": 89, "Å²": 7.23}, "BEB_rate_coefficient_for_Maxwellian_electrons_m³_per_s": {"kT = 2 eV": 1e-16, "kT = 3 eV": 1.1e-15, "kT = 5 eV": 7.9e-15, "kT = 10 eV": 4.5e-14}, "agreement": "Its first level, at 11.37 eV, is within 1% of ωB97M-V's vertical ionisation energy without its spin–orbit shift. Its peak is 15% above that on Hartree–Fock's levels, and its rate at kT = 3 eV is 24% above theirs."}, "in_ωB97M-V": {"dipole_moment_D": 0.34, "mean_polarisability_Å³": 6.18}, "atoms_in_ωB97X-D3(BJ)_Å": "Hf 0.000 0.000 0.000; H 0.375 -1.725 -0.550; H -1.822 0.181 0.256; F 0.543 1.202 -1.360; F 0.873 0.311 1.652", "run_times": ["ωB97X-D3(BJ) relaxations of a neutral species, with its vibrations, and its single points in four functionals and with spin–orbit coupling, and its ions at that structure, its Hartree–Fock orbitals and its dipole in small fields, in PySCF (5 atoms): 409 s on 4 vCPUs (AMD EPYC).", "ωB97X-D3(BJ) single points of a neutral and its cation, with the neutral's Hartree–Fock orbitals and G0W0 levels, in PySCF (5 atoms): 13 s on 4 vCPUs (AMD EPYC)."]}